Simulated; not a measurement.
{"formula": "UB2", "space_group": "P6/mmm", "property": "relaxed structure and formation energy", "method": {"name": "r²SCAN", "program": "dft", "known_error": "On compounds of Pa to Cm in our tests, with or without rVV10, it missed over 50 measured formation enthalpies by 0.07 to 0.08 eV per atom and 147 volumes by 2.2% on average."}, "notes": ["A learned potential took the relaxation's first steps, and DFT finished it. No distortion of lower symmetry was looked for, except any that an order of spins or orbitals brings, so the crystal may be unstable against one.", "The values with spin–orbit coupling rest on a further run, with no atom moved and the spins started along c. All the others leave it out. With Pa to Cm we haven't tested the coupling's effect on the formation energy against measurement, and it can differ much between functionals and between programs.", "The hull is built from a list of measured and predicted phases of these elements, in the same method. Most of those were relaxed by a learned potential and then loosely by DFT, which in a few left the potential's cell as it was.", "In our tests the cohesive energies of Th to Cm missed by up to 1 eV per atom.", "The states at the Fermi level are averaged over about 0.1 eV.", "Our list of phases has no other structure of this formula, so none was compared.", "A partly filled 5f shell has several states in r²SCAN, and a calculation can end in one that is up to 0.1 eV per atom above the lowest, with another gap and another ranking of the magnetic orders. In our tests, r²SCAN's volumes for metals with moments on uranium ran from 4% too small to 7% too large.", "The moments on uranium are the spins alone, without the orbital moment, which opposes the spin and is usually as large or larger. The real moments on uranium, and their order, may be quite different, and in many such metals they vanish.", "Uranium has no stable isotope, so this crystal is radioactive.", "DFT can miss strong correlation in the 5f bands of uranium, so the real states at the Fermi level may be quite different.", "r²SCAN can give a metal moments that are too large, or that the real one lacks, and can choose the wrong order."], "caution": "Some of these results are doubtful; see the notes after them.", "structure": {"cell": {"a": 3.086, "c": 4.054}, "sites": [["U", "1a", 0, 0, 0], ["B", "2d", "1/3", "2/3", 0.5]], "relaxed_in": "r²SCAN", "before_relaxation": {"source": "a measured one from the Crystallography Open Database", "space_group": "P6/mmm", "cell": {"a": 3.13, "c": 3.989}, "sites": [["U", "1a", 0, 0, 0], ["B", "2d", "1/3", "2/3", 0.5]]}}, "values": {"formation_energy_eV_per_atom": -0.597, "energy_above_hull_meV_per_atom": 0, "cohesive_energy_eV_per_atom": 6.55, "band_gap_eV": 0.0, "states_at_fermi_level_per_eV_per_atom": 0.66, "unenhanced_sommerfeld_coefficient_mJ_per_K2_per_mol_of_atoms": 1.55, "density_g_per_cm3": 12.9, "volume_Å3_per_atom": 11.14, "magnetic_order": "ferromagnetic", "kind_of_order_is_decided_in_this_method": false, "net_moment_μB_per_formula_unit": 1.2, "formation_energy_with_spin_orbit_eV_per_atom": -0.626, "band_gap_with_spin_orbit_eV": 0.0, "states_at_fermi_level_with_spin_orbit_per_eV_per_atom": 0.96, "dimensions_of_bonding": 3, "is_polar": false, "nearest_neighbours_Å": {"B–B": 1.78, "U–B": 2.7}, "neighbours": {"U": "12 B at 2.70 Å and 6 U at 3.09 Å", "B": "3 B at 1.78 Å and 6 U at 2.70 Å"}, "lowest_mixture_of_other_formulas": [{"formula": "UB4", "space_group": "P4/mbm", "share_of_atoms": 0.833, "formation_energy_eV_per_atom": -0.564, "structure_is_from": "the Materials Project"}, {"formula": "U", "share_of_atoms": 0.167}], "energy_above_that_mixture_meV_per_atom": -128}, "measured": ["Measured at an unlisted temperature: a = 3.130 Å and c = 3.989 Å (Toth et al., Monatshefte für Chemie - Chemical Monthly, 1961; COD 1510847). The relaxed volume is 1.2% smaller.", "The measured Sommerfeld coefficient is 10 mJ/K² per mole of formula units (quoted by Fujimori et al., arXiv:1110.6689, 2011).", "Measured: Sommerfeld coefficient 3.13 mJ/(K²·mol of atoms).", "Measured: Sommerfeld coefficient 3.33 mJ/(K²·mol of atoms).", "Measured: band gap 0 eV (a metal, no gap).", "Measured: cohesive energy 430.3 kcal/mol (derived from formation enthalpy at 298 K).", "Measured: cohesive energy 430.3 kcal/mol (derived from the formation enthalpy).", "Measured: cohesive energy 430.3 kcal/mol, or 6.22 eV per atom (derived from the formation enthalpy).", "Measured: density 12.82 g/cm³.", "Measured: density 12.71 g/cm³ (AlB2 type, theoretical (X-ray) density).", "Measured: density 12.73 g/cm³.", "Measured: formation enthalpy -164 kJ/mol (hexagonal).", "Measured: formation enthalpy -39.3 kcal/mol, or -0.568 eV/atom (298 K).", "Measured: formation enthalpy -164.4 kJ/mol (298.15 K, fluorine combustion calorimetry).", "Measured: volume 11.28 Å³/atom (diffraction)."], "notes_on_the_results": {"notes": ["The formation energy is relative to α-U and α-rhombohedral B.", "The relaxed crystal is itself among the listed phases, one from the Materials Project, and the Materials Project or the COD lists a sample in its space group.", "The magnetic order is undecided, since the lowest states are too close to rank with confidence.", "Spin–orbit coupling's change in the states at the Fermi level is so large that it may come from a sharp peak in the density of states, and is then unreliable."]}, "run_times": {"relaxation_and_ground_state": ["r²SCAN single point, 10 runs: from 5 s (3 atoms, 384 k-points, spin-polarised) to 29 s (6 atoms, 980 k-points, spin-polarised, light settings) on 4 vCPUs (AMD EPYC), summing to 2.3 min.", "r²SCAN single point, 6 runs (spin-polarised): from 11 s to 32 s (both of those: 12 atoms, 576 k-points, light settings) on 16 vCPUs (AMD EPYC), summing to 2.3 min.", "r²SCAN relaxation (3 atoms, 1,296 k-points, spin-polarised, 6 steps): 28 s on 4 vCPUs (AMD EPYC).", "r²SCAN relaxation, 4 runs (spin-polarised, 5 steps): from 28 s (3 atoms, 7,744 k-points) to 75 s (12 atoms, 648 k-points) on 16 vCPUs (AMD EPYC), summing to 3.4 min.", "r²SCAN single point with band energies (3 atoms, 7,744 k-points, bands at 444 k-points, spin-polarised): 46 s on 4 vCPUs (AMD EPYC).", "r²SCAN single point with density of states (3 atoms, 5,054 k-points, spin-polarised): 33 s on 4 vCPUs (AMD EPYC).", "r²SCAN+SOC single point with density of states (3 atoms, 5,054 k-points): 41 s on 16 vCPUs (AMD EPYC).", "Together these used 2.0 vCPU-hours."]}}